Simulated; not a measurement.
{"formula": "C10H9AgF3N3O3S", "space_group": "P-1", "property": "Bader charges", "method": {"name": "r²SCAN+rVV10, with Bader's analysis of the density", "program": "our DFT code", "known_error": "In our tests on over 100 crystals, our DFT code's and VASP's mean charges of an element differed by 0.01 e in the median, and by about 0.3 e at most, in perchlorates, where our DFT code's match a calculation with all the electrons."}, "notes": ["Sites are numbered by element in the order of the structure's list, and are given only where an element's atoms differ by 0.05 e or more.", "A Bader charge is not an oxidation state: in a salt it's usually smaller, and in an alloy it also counts how the atoms share the space.", "Our own script averages the atoms' charges, and gives any maximum of the density on a bond between two like atoms of a non-metal or metalloid to those atoms.", "The remaining notes are on the crystal's structure and ground state.", "r²SCAN+rVV10 puts Cu's and Ag's filled d levels too high, so such a compound's gap is typically 0.6 to 1.1 eV too narrow, and can close."], "values": {"mean_charges_e": {"Ag": 0.71, "C": 0.5, "O": -1.4, "N": -1.33, "H": 0.12, "S": 3.5, "F": -0.68}, "charges_of_unlike_sites_e": {"C1": 0.09, "C2": 0.99, "C3": 0.99, "C4": 0.55, "C5": 1.8, "C6": -0.01, "C7": 0.52, "C8": 0.08, "C9": -0.03, "C10": -0.02, "N1": -1.36, "N2": -1.33, "N3": -1.3, "H1": 0.14, "H2": 0.13, "H3": 0.09, "H4": 0.12, "H5": 0.09, "H6": 0.12, "H7": 0.11, "H8": 0.12, "H9": 0.13}, "mean_basin_volumes_Å3": {"Ag": 21.4, "C": 9.3, "O": 17.5, "N": 17.7, "H": 6.0, "S": 4.7, "F": 14.7}}, "structure": {"cell": {"a": 7.599, "b": 7.922, "c": 11.637, "alpha": 89.06, "beta": 97.56, "gamma": 110.47}, "sites": [["Ag", "2i", 0.1601, 0.413, 0.2271], ["C", "2i", 0.1067, 0.8019, 0.163], ["C", "2i", 0.154, -0.0064, 0.1806], ["C", "2i", 0.1576, 0.642, 0.5998], ["C", "2i", 0.1948, 0.7529, 0.0655], ["C", "2i", 0.2033, 0.1643, 0.5975], ["C", "2i", 0.249, 0.8655, 0.974], ["C", "2i", 0.2887, 0.5378, 0.9875], ["C", "2i", 0.3262, 0.706, 0.5446], ["C", "2i", 0.3265, 0.8095, 0.8868], ["C", "2i", 0.3463, 0.6418, 0.8933], ["O", "2i", 0.3202, 0.2219, 0.8189], ["O", "2i", 0.4844, 0.8651, 0.3036], ["O", "2i", 0.505, 0.563, 0.3162], ["N", "2i", 0.0227, 0.5935, 0.6444], ["N", "2i", 0.1903, 0.1464, 0.1941], ["N", "2i", 0.2148, 0.5912, 0.0724], ["H", "2i", 0.0484, 0.2593, 0.8517], ["H", "2i", 0.1546, 0.749, 0.2438], ["H", "2i", 0.234, 0.9965, 0.9706], ["H", "2i", 0.313, 0.8009, 0.478], ["H", "2i", 0.3037, 0.4068, 0.9967], ["H", "2i", 0.3721, 0.8977, 0.8159], ["H", "2i", 0.4056, 0.5913, 0.8276], ["H", "2i", 0.4477, 0.7738, 0.6094], ["H", "2i", 0.35, 0.5935, 0.5046], ["S", "2i", 0.4065, 0.2488, 0.7128], ["F", "2i", 0.0745, 0.2419, 0.6068], ["F", "2i", 0.1185, 0.9862, 0.6052], ["F", "2i", 0.2595, 0.1977, 0.4927]], "relaxed_in": "r²SCAN+rVV10", "starting_structure": "a measured one from the Crystallography Open Database"}, "ground_state": {"method": "r²SCAN+rVV10", "program": "our DFT code", "energy_above_hull_meV_per_atom": 324, "magnetic_order": "none"}, "notes_on_the_results": {"notes": ["The remaining notes are on the crystal's structure and ground state.", "Its volume ends 7% smaller than in the measured structure from which it began. The calculation leaves out thermal and zero-point expansion."]}, "run_times": {"this_property": ["Our DFT code, r²SCAN+rVV10 single point with Bader charges (60 atoms, 75 k-points): 56 s on 16 vCPUs (AMD EPYC)."]}}